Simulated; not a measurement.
{"material": "amorphous Ti₇₈Zr₂₂ oxide", "nominal_atomic_percent": {"O": 66.67, "Ti": 26.0, "Zr": 7.33}, "how_its_cells_were_made": "The learned potential PET-MAD-S 1.6 cooled 6 melts of about 100 atoms (starting temperature 2900 to 3300 K) at 63 to 74 K/ps, with its pressure corrected to DFT's, to 45% of their starting temperature, and then to 300 K in a few ps. VASP, in r²SCAN+rVV10 without spin, then relaxed each glass's atoms and volume at 0 K. Springs kept the hot anions from pairing. So fast a quench leaves more disorder than a real glass has, and the composition may really crystallise or unmix.", "cell": "Number 2 of 6. One cell's values scatter about the glass's.", "atoms_in_the_cell": {"O": 68, "Ti": 26, "Zr": 8}, "structure": {"method": "A learned potential's quench, last relaxed in r²SCAN+rVV10 by our DFT code.", "cubic_cell_side_angstrom": 10.632, "positions_angstrom": {"O": [[4.4, 0.42, 5.51], [7.76, 9.95, 4.69], [3.37, 5.16, 10.2], [5.16, 4.48, 2.92], [9.3, 6.94, 7.16], [9.33, 9.63, 8.14], [3.4, 9.92, 8.46], [6.44, 10.48, 2.69], [9.89, 10.26, 0.19], [2.87, 4.56, 7.57], [4.33, 8.64, 6.56], [8.97, 1.23, 6.94], [1.98, 8.85, 0.24], [4.6, 1.94, 3.19], [4.47, 0.33, 1.16], [0.1, 7.94, 9.51], [10.63, 7.17, 1.61], [9.35, 1.95, 9.52], [7.33, 3.62, 10.4], [0.68, 9.49, 2.54], [5.2, 8.72, 10.4], [5.67, 5.85, 0.87], [2.33, 1.3, 10.57], [2.64, 9.47, 4.52], [5.47, 9.07, 4.46], [1.27, 5.86, 6.12], [9.3, 0.36, 2.97], [1.22, 2.48, 8.73], [0.54, 2.67, 3.56], [6.92, 2.08, 8.06], [2.79, 6.22, 2.0], [5.4, 4.22, 8.58], [0.04, 5.04, 8.61], [3.87, 8.79, 2.38], [5.68, 6.68, 9.02], [2.05, 0.8, 6.8], [4.61, 5.94, 6.56], [9.17, 5.56, 4.82], [0.35, 0.27, 4.78], [8.8, 2.64, 4.75], [8.31, 4.28, 7.4], [10.27, 4.22, 0.53], [1.4, 8.7, 6.98], [8.28, 6.34, 9.89], [6.92, 8.34, 1.5], [0.96, 10.57, 8.88], [0.47, 7.65, 4.29], [4.28, 1.81, 8.8], [0.26, 1.83, 1.35], [4.91, 3.08, 0.62], [6.59, 1.54, 5.21], [0.27, 4.96, 3.16], [0.34, 3.34, 6.2], [9.81, 9.04, 5.84], [6.72, 0.66, 10.36], [3.42, 6.8, 4.55], [8.77, 8.04, 3.33], [3.58, 3.8, 4.99], [8.26, 5.46, 2.12], [6.58, 7.5, 6.7], [7.24, 2.53, 2.63], [7.44, 8.68, 9.37], [2.45, 0.9, 2.64], [6.42, 10.21, 7.52], [2.55, 3.58, 1.65], [6.56, 6.86, 4.26], [6.61, 4.07, 5.51], [3.21, 7.36, 8.66]], "Ti": [[3.51, 1.9, 1.22], [9.05, 7.86, 8.75], [9.92, 9.38, 4.08], [0.71, 3.65, 1.85], [3.02, 9.95, 6.21], [6.0, 10.06, 0.81], [2.02, 8.66, 9.01], [0.19, 1.14, 10.22], [0.25, 8.75, 0.67], [9.61, 6.33, 2.9], [3.07, 5.35, 5.74], [4.11, 5.57, 8.63], [5.16, 3.26, 4.27], [10.19, 3.82, 4.69], [7.81, 1.17, 3.64], [3.85, 5.04, 1.31], [5.11, 7.36, 5.36], [0.28, 7.4, 6.13], [2.65, 1.12, 8.67], [1.12, 3.99, 7.72], [7.73, 2.73, 6.5], [5.74, 2.77, 9.44], [6.19, 10.41, 5.74], [6.99, 8.58, 3.35], [6.59, 7.17, 10.59], [0.67, 0.87, 3.0]], "Zr": [[9.06, 4.4, 9.59], [8.01, 0.4, 8.79], [7.63, 5.83, 6.09], [6.79, 4.18, 1.62], [10.63, 0.05, 6.85], [4.15, 10.51, 3.37], [2.28, 7.9, 3.0], [5.32, 8.58, 8.35]]}}, "density": {"method": "The volume that VASP's r²SCAN+rVV10 gave after the learned potential's quench.", "known_error": "It was 4% from the measured density (root mean square) in 45 oxide glasses and dense films.", "g_per_cm3": 4.23}, "thermal_conductivity": {"method": "Calculated by the harmonic theory of Allen and Feldman, in r²SCAN+rVV10 without spin, by our plane-wave PAW DFT code. That relaxed the cell's atoms again at its volume, to 0.003 eV/Å, and found its force constants by perturbation theory, at 500 eV and Γ. They were interpolated to 4×4×4 wavevectors, with the long-ranged forces of the Born charges. A mode's diffusivity sums its couplings to the others by the heat flux, and we gave that sum's delta function a Gaussian's standard deviation of 1.2 meV, which is four spacings of the lower half of the modes. The modes have Bose–Einstein statistics, and the structure is frozen at every temperature. Anharmonicity, the long free paths of sound waves, any electrons' heat and a film's interfaces are left out.", "known_error": "It usually reads low, and it failed its check on films. For about 55 bulk oxide glasses at room temperature, it gave a median 0.8 of the measured value, and 0.65 to 1.1 for eight in ten. About a quarter of those were measured as diffusivities, which we multiplied by our own heat capacities. For 19 oxide and nitride films the median was 0.8 too, but that range was 0.5 to 1.6, and it predicted the changes between one laboratory's films no better than assuming none. In–Zn and In–Ga–Zn oxides read 0.45 to 0.75, and no oxide of Hf or Zr could be checked. Other temperatures are nearly unchecked, and the cold values can be much lower still, as Si₃N₄'s was at 100 K.", "at_300_k_w_per_m_k": 1.13, "along_x_y_and_z_at_300_k_w_per_m_k": [1.12, 1.1, 1.17], "by_temperature_w_per_m_k": {"100 K": 0.505, "150 K": 0.741, "200 K": 0.914, "250 K": 1.04, "300 K": 1.13, "400 K": 1.24, "500 K": 1.31, "600 K": 1.35}}, "dielectric_response": {"method": "Perturbation theory in r²SCAN+rVV10 by our DFT code, on a shifted 2×2×2 mesh, with the ions' part from the harmonic modes at Γ. One soft mode can dominate that part in a cell.", "known_error": "These weren't themselves checked against measurements. In 356 oxide cells both constants were a median 2% above those of a method in VASP, whose static constant erred by about 25% against measured oxides. That one was 1.6 to 1.8 times too high for five of nine films with much La or Zr, and only 0.4 to 0.6 of the four highest measured constants, those of Nb₂O₅, SrTa₂O₆, LaLuO₃ and a bismuth borate.", "electronic_dielectric_constant": 5.3, "static_dielectric_constant": 29.7, "mean_born_charges_e": {"O": -2.66, "Ti": 5.23, "Zr": 5.59}}, "run_times": ["r²SCAN+rVV10 relaxation, perturbation theory with a field and Allen–Feldman sums in our DFT code (102 atoms): 607 s on 16 vCPUs (AMD EPYC)."]}